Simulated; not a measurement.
{"formula": "SrTe3O8", "space_group": "P4_2/m", "property": "electric field gradients and quadrupole couplings", "method": {"name": "r²SCAN", "program": "dft", "known_error": "In our tests on 74 crystals, 83 quadrupole couplings of various elements lay typically 10% from the measured ones, and within 25% four times in five, though small ones can be far off."}, "notes": ["The gradients are for atoms at rest. Vzz is the tensor's principal value of largest size. A coupling is the size of eQVzz/h, for the isotope's tabulated quadrupole moment Q (Stone, IAEA, INDC(NDS)-0833, 2021). A site's number counts its element's sites in the structure's order.", "Spin–orbit coupling is left out, which can move the gradients at and beside Te. In our tests it moved some heavy elements' by next to nothing, and Bi's in Bi₂Se₃ by over half.", "The remaining notes are on the crystal's structure and ground state.", "The gap in r²SCAN is typically 20 to 30% too narrow, by our tests."], "caution": "Some of these results are doubtful; see the notes after them.", "values": {"sites": {"Sr": {"Vzz_1e21_V_per_m2": 0.9, "asymmetry": 0.0, "isotope": "87Sr", "quadrupole_coupling_size_MHz": 6.62, "highest_NQR_line_MHz": 1.1}, "Te1": {"Vzz_1e21_V_per_m2": 2.42, "asymmetry": 0.91}, "Te2": {"Vzz_1e21_V_per_m2": -47.4, "asymmetry": 0.0}, "O1": {"Vzz_1e21_V_per_m2": 9.88, "asymmetry": 0.75, "Vzz_axis": "at right angles to c", "isotope": "17O", "quadrupole_coupling_size_MHz": 6.12, "highest_NQR_line_MHz": 1.69}, "O2": {"Vzz_1e21_V_per_m2": -10.8, "asymmetry": 0.81, "Vzz_axis": "along c", "isotope": "17O", "quadrupole_coupling_size_MHz": 6.68, "highest_NQR_line_MHz": 1.82}, "O3": {"Vzz_1e21_V_per_m2": 13.7, "asymmetry": 0.35, "Vzz_axis": "at 14° to its shortest bond (to Te)", "isotope": "17O", "quadrupole_coupling_size_MHz": 8.47, "highest_NQR_line_MHz": 2.48}}}, "structure": {"cell": {"a": 6.87, "c": 6.776}, "sites": [["Sr", "2e", 0, 0, 0.25], ["Te", "2c", 0, 0.5, 0], ["Te", "4j", 0.436, 0.2169, 0], ["O", "4j", 0.119, 0.2453, 0], ["O", "4j", 0.3231, 0.9541, 0], ["O", "8k", 0.1852, 0.5901, 0.1947]], "relaxed_in": "r²SCAN", "starting_structure": "a measured one from the Crystallography Open Database"}, "ground_state": {"method": "r²SCAN", "program": "dft", "energy_above_hull_meV_per_atom": 0, "magnetic_order": "none"}, "notes_on_the_results": {"notes": ["By Löwdin's projections, O1's p orbital along the axis of Vzz holds 1.50 electrons, and the two across it 1.77 each on average; O2's p orbital along the axis of Vzz holds 1.86 electrons, and the two across it 1.57 each on average; O3's p orbital along the axis of Vzz holds 1.45 electrons, and the two across it 1.82 each on average. These counts move charge from anions to cations, so they compare only between sites with like neighbours, and to about 0.03 electron. In our tests such counts followed large changes of a gradient, but not always those of about 10%.", "Where the asymmetry is near 1, Vzz's sign and axis say little."]}, "run_times": {"this_property": ["r²SCAN single point with electric field gradients (24 atoms, 128 k-points): 8 s on 16 vCPUs (AMD EPYC).", "r²SCAN single point (24 atoms, 128 k-points): 12 s on 16 vCPUs (AMD EPYC).", "Together these used 5.3 vCPU-minutes."]}}